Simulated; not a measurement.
{"material": "amorphous Al₀.₆Si₀.₄O₀.₃₈N₀.₈₈ on GaSb", "family": "amorphous insulators on silicon, germanium and other cubic channels", "design": {"channel": "GaSb", "host": "Al", "guest": "Si", "share": 0.4, "nitrogen": 0.7}, "what": "one periodic stack of amorphous Al₀.₆Si₀.₄O₀.₃₈N₀.₈₈ and GaSb(001), with two interfaces", "formula": "Al54Ga48N86O36Sb40Si36", "method": "A stack is periodic, with two abrupt interfaces on GaSb(001), and has no native oxide, interlayer, hydrogen or fixed charge. Both of the channel's faces end in Ga. The insulator has just enough extra anions to take the electrons of the faces' cut bonds. The insulator was melted and quenched between the faces by the learned potential PET-MAD, with every mass set to 25 u, under restraints that keep the channel whole, its back bonds free of anions, the anions apart and the film unpolarised. Then r²SCAN relaxed it for up to about eight steps at one k-point, with the channel's inner planes held, and lined up the two sides by the potentials at their atoms. The insulator's edges are medians over 6 cells of the glass alone, which PET-MAD quenched and r²SCAN relaxed. They are from PBE0 with 1/ε∞ of exact exchange, in one snapshot of PET-MAD's zero-point and 300 K vibrations. The channel's edges are HSE06's at r²SCAN's lattice, with the valence edge raised as spin–orbit coupling raises r²SCAN's. The code is our DFT code, but for the channel's lattice and spin–orbit shift and the glass's ε∞, which are VASP's.", "check_against_measurements": {"summary": "This method failed its check, against internal photoemission from one group on 12 channels and photoemission from seven groups on silicon. Between channels, a change in the insulator's conduction edge over the channel's valence edge was 0.68 eV off (root mean square), where 0.5 was allowed and predicting no change gives 0.70. A change of insulator was 0.69 eV off for electrons, against 0.64, and 0.87 for holes, against 0.92. Without silica, both were about twice as far off as predicting no change. Against internal photoemission, the conduction edges of insulators other than silica lay 0.5 eV too low on silicon, on average, and 0.5 eV too high on germanium. Barriers for holes were 0.7 eV too high on average, and Al₂O₃'s and HfO₂'s on silicon 0.9 to 2.3 eV too high. Nine of the alloy channels weren't compared, SiGe among them. The channel's gap, which the barrier for electrons subtracts, is unchecked, as are the density, the permittivity and the bonds.", "properties": {}}, "caveats": ["The potential feels no long-range field, and it sets where the ions near the interface end up, and so the interface's dipole. Melting eight pairs again in r²SCAN moved their mean barriers by up to 0.7 eV, and the standard errors leave that out.", "A stack has a gap if r²SCAN gives it over 0.3 eV at its one k-point. The others are averaged in, and the mean is unsound if they are the majority.", "By our own rule, a cell is partly crystallised if its cations' strongest Bragg peak is over half a perfect crystal's. Glassy ones have 0.15 to 0.4 of it, and some lie between.", "The hybrid's gaps of these glasses can miss those of real films by about 2 eV either way. Silica's is 9.9 eV against a measured 8.9 (Afanas'ev and Stesmans, 2000)."], "this_stack": {"electron_barrier_ev": 2.939, "hole_barrier_ev": 1.513, "r2scan_gap_at_one_k_point_ev": 0.617}, "mean_of_all_stacks": {"electron_barrier_ev": 2.067, "hole_barrier_ev": 2.385, "percent_with_a_gap": 70.0}, "partly_crystallised": false, "strongest_bragg_peak_of_the_cations": 0.138, "mean_atom_of_the_channel_faces": {"bonds_to_insulator_anions": 1.5, "bonds_to_insulator_cations": 0.188, "bonds_along_the_face": 0.0, "share_with_under_four_bonds": 0.5}, "largest_force_left_ev_angstrom": 0.096, "quench_ps": 13.8, "structure_from_learned_potential": {"lattice_angstrom": [[12.272, 0.0, 0.0], [0.0, 12.272, 0.0], [0.0, 0.0, 34.575]], "sites_fractional": [["Ga", 0.9954, 0.9998, 0.4473], ["Ga", 0.2413, 0.2597, 0.4379], ["Ga", 0.0136, 0.5097, 0.4595], ["Ga", 0.2512, 0.7492, 0.4352], ["Ga", 0.491, 0.0671, 0.4604], ["Ga", 0.7399, 0.2484, 0.4562], ["Ga", 0.5183, 0.4964, 0.4538], ["Ga", 0.7329, 0.7576, 0.4364], ["Sb", 0.1087, 0.3865, 0.4008], ["Sb", 0.3778, 0.1366, 0.3989], ["Sb", 0.1215, 0.8831, 0.3986], ["Sb", 0.3811, 0.6139, 0.3994], ["Sb", 0.6362, 0.3805, 0.403], ["Sb", 0.8659, 0.1236, 0.4035], ["Sb", 0.6057, 0.9001, 0.4027], ["Sb", 0.8839, 0.6288, 0.4043], ["Ga", 0.9939, 0.2459, 0.3571], ["Ga", 0.2534, 0.0034, 0.355], ["Ga", 0.9979, 0.7499, 0.3555], ["Ga", 0.247, 0.4998, 0.3554], ["Ga", 0.5076, 0.2599, 0.3561], ["Ga", 0.747, 0.9979, 0.3563], ["Ga", 0.5009, 0.754, 0.3572], ["Ga", 0.7572, 0.5064, 0.3572], ["Sb", 0.125, 0.125, 0.3106], ["Sb", 0.375, 0.375, 0.3106], ["Sb", 0.125, 0.625, 0.3106], ["Sb", 0.375, 0.875, 0.3106], ["Sb", 0.625, 0.125, 0.3106], ["Sb", 0.875, 0.375, 0.3106], ["Sb", 0.625, 0.625, 0.3106], ["Sb", 0.875, 0.875, 0.3106], ["Ga", 0.0, 0.0, 0.2662], ["Ga", 0.25, 0.25, 0.2662], ["Ga", 0.0, 0.5, 0.2662], ["Ga", 0.25, 0.75, 0.2662], ["Ga", 0.5, 0.0, 0.2662], ["Ga", 0.75, 0.25, 0.2662], ["Ga", 0.5, 0.5, 0.2662], ["Ga", 0.75, 0.75, 0.2662], ["Sb", 0.125, 0.375, 0.2218], ["Sb", 0.375, 0.125, 0.2218], ["Sb", 0.125, 0.875, 0.2218], ["Sb", 0.375, 0.625, 0.2218], ["Sb", 0.625, 0.375, 0.2218], ["Sb", 0.875, 0.125, 0.2218], ["Sb", 0.625, 0.875, 0.2218], ["Sb", 0.875, 0.625, 0.2218], ["Ga", 0.0, 0.25, 0.1775], ["Ga", 0.25, 0.0, 0.1775], ["Ga", 0.0, 0.75, 0.1775], ["Ga", 0.25, 0.5, 0.1775], ["Ga", 0.5, 0.25, 0.1775], ["Ga", 0.75, 0.0, 0.1775], ["Ga", 0.5, 0.75, 0.1775], ["Ga", 0.75, 0.5, 0.1775], ["Sb", 0.125, 0.125, 0.1331], ["Sb", 0.375, 0.375, 0.1331], ["Sb", 0.125, 0.625, 0.1331], ["Sb", 0.375, 0.875, 0.1331], ["Sb", 0.625, 0.125, 0.1331], ["Sb", 0.875, 0.375, 0.1331], ["Sb", 0.625, 0.625, 0.1331], ["Sb", 0.875, 0.875, 0.1331], ["Ga", 0.0095, 0.9914, 0.0909], ["Ga", 0.2481, 0.2539, 0.0854], ["Ga", 0.9973, 0.5026, 0.0871], ["Ga", 0.2598, 0.7473, 0.0898], ["Ga", 0.495, 0.0034, 0.0878], ["Ga", 0.7493, 0.2511, 0.0883], ["Ga", 0.501, 0.4971, 0.088], ["Ga", 0.7535, 0.7503, 0.0868], ["Sb", 0.1189, 0.3843, 0.0384], ["Sb", 0.3895, 0.1374, 0.0404], ["Sb", 0.1449, 0.8799, 0.0473], ["Sb", 0.3743, 0.6215, 0.0427], ["Sb", 0.6302, 0.3818, 0.0419], ["Sb", 0.8722, 0.1062, 0.0502], ["Sb", 0.6185, 0.8714, 0.0407], ["Sb", 0.8888, 0.6414, 0.0405], ["Ga", 0.9646, 0.2556, 0.0093], ["Ga", 0.2713, 0.0009, 0.0004], ["Ga", 0.0332, 0.7668, 0.9963], ["Ga", 0.205, 0.5599, 0.9965], ["Ga", 0.5275, 0.2495, 0.9914], ["Ga", 0.7241, 0.018, 0.0006], ["Ga", 0.5493, 0.6957, 0.9984], ["Ga", 0.7608, 0.5127, 0.999], ["N", 0.257, 0.9815, 0.9492], ["O", 0.3093, 0.3219, 0.8352], ["Al", 0.1405, 0.2345, 0.6446], ["O", 0.9408, 0.1465, 0.8406], ["O", 0.6591, 0.6203, 0.9703], ["Al", 0.5115, 0.377, 0.9051], ["Al", 0.4691, 0.1228, 0.7768], ["Al", 0.0544, 0.7199, 0.592], ["N", 0.1849, 0.2743, 0.6952], ["Al", 0.8539, 0.8096, 0.7235], ["N", 0.1458, 0.6693, 0.7125], ["Al", 0.7377, 0.2868, 0.5778], ["Si", 0.6629, 0.104, 0.5216], ["Al", 0.8795, 0.3701, 0.844], ["O", 0.6202, 0.3095, 0.676], ["Si", 0.9662, 0.8663, 0.5231], ["N", 0.5754, 0.559, 0.6939], ["N", 0.4775, 0.679, 0.8574], ["Al", 0.7042, 0.6228, 0.6679], ["N", 0.0051, 0.7986, 0.8358], ["O", 0.3047, 0.5642, 0.8294], ["O", 0.3699, 0.4405, 0.8957], ["Al", 0.5114, 0.7276, 0.5763], ["N", 0.3483, 0.2138, 0.7618], ["Si", 0.9828, 0.9883, 0.7639], ["N", 0.5139, 0.4492, 0.8341], ["N", 0.8791, 0.8402, 0.903], ["N", 0.0061, 0.14, 0.6633], ["O", 0.7908, 0.7723, 0.8356], ["O", 0.259, 0.1714, 0.628], ["N", 0.9362, 0.9182, 0.6349], ["N", 0.1163, 0.6359, 0.7939], ["N", 0.5991, 0.1773, 0.4811], ["Si", 0.4729, 0.1741, 0.9087], ["N", 0.5999, 0.9798, 0.5268], ["Al", 0.3728, 0.4456, 0.8441], ["Si", 0.2551, 0.1075, 0.7803], ["N", 0.5089, 0.4011, 0.5002], ["N", 0.6462, 0.6048, 0.8209], ["Al", 0.6521, 0.0036, 0.9041], ["Al", 0.0099, 0.1589, 0.8865], ["Al", 0.4316, 0.976, 0.7056], ["N", 0.3548, 0.9222, 0.658], ["N", 0.4979, 0.8511, 0.8091], ["Al", 0.1147, 0.949, 0.9357], ["Si", 0.5331, 0.2721, 0.5169], ["Al", 0.9377, 0.0997, 0.5291], ["N", 0.2433, 0.2403, 0.4889], ["Al", 0.1277, 0.7903, 0.8057], ["Al", 0.6962, 0.8566, 0.5246], ["O", 0.4169, 0.709, 0.6982], ["N", 0.5439, 0.2486, 0.8751], ["Al", 0.763, 0.6782, 0.5816], ["N", 0.7967, 0.3427, 0.5342], ["Al", 0.4492, 0.7996, 0.6585], ["N", 0.0128, 0.0442, 0.9166], ["Al", 0.1335, 0.2675, 0.5278], ["N", 0.5512, 0.9132, 0.6694], ["Si", 0.8425, 0.3522, 0.9302], ["Al", 0.4981, 0.2271, 0.6725], ["Si", 0.8769, 0.449, 0.779], ["O", 0.8371, 0.8652, 0.5311], ["Al", 0.9128, 0.0184, 0.674], ["O", 0.822, 0.5477, 0.6663], ["O", 0.6727, 0.4022, 0.5932], ["N", 0.7055, 0.8871, 0.7358], ["Si", 0.6837, 0.9094, 0.6853], ["Si", 0.4884, 0.613, 0.7307], ["Si", 0.1894, 0.5252, 0.5311], ["O", 0.5531, 0.7089, 0.7558], ["Al", 0.2145, 0.885, 0.6459], ["N", 0.9114, 0.9563, 0.7225], ["O", 0.3877, 0.8706, 0.8866], ["N", 0.142, 0.7447, 0.6372], ["N", 0.2125, 0.0716, 0.733], ["O", 0.312, 0.5052, 0.965], ["N", 0.5927, 0.5054, 0.9038], ["Al", 0.0136, 0.2081, 0.7996], ["N", 0.9987, 0.1256, 0.7562], ["N", 0.1444, 0.8915, 0.6925], ["O", 0.793, 0.1007, 0.5178], ["N", 0.4992, 0.4606, 0.6316], ["Si", 0.8901, 0.3141, 0.4997], ["Si", 0.7607, 0.7881, 0.8861], ["N", 0.5159, 0.0112, 0.7472], ["Al", 0.0344, 0.5757, 0.8382], ["Al", 0.5766, 0.8844, 0.7626], ["O", 0.0984, 0.4524, 0.8504], ["Al", 0.4046, 0.5734, 0.6428], ["N", 0.1698, 0.1869, 0.8075], ["Si", 0.6788, 0.2188, 0.8725], ["O", 0.2189, 0.1382, 0.5491], ["Si", 0.5431, 0.4257, 0.677], ["N", 0.4415, 0.7022, 0.6208], ["Si", 0.9981, 0.7892, 0.8839], ["Si", 0.9482, 0.187, 0.6166], ["Al", 0.9042, 0.9588, 0.9351], ["Al", 0.3715, 0.99, 0.9137], ["Si", 0.7, 0.5647, 0.9264], ["Si", 0.7644, 0.1773, 0.954], ["Al", 0.5374, 0.7038, 0.8072], ["Al", 0.2474, 0.2088, 0.8604], ["N", 0.9119, 0.4517, 0.4921], ["N", 0.5514, 0.1416, 0.6317], ["N", 0.0658, 0.5268, 0.6267], ["N", 0.8087, 0.2092, 0.6165], ["N", 0.9505, 0.7454, 0.6865], ["N", 0.4978, 0.6146, 0.4898], ["Al", 0.9149, 0.5541, 0.6286], ["N", 0.6449, 0.8592, 0.8908], ["Si", 0.1392, 0.6893, 0.9205], ["O", 0.1598, 0.9756, 0.61], ["Al", 0.704, 0.2699, 0.7855], ["O", 0.3461, 0.1361, 0.8896], ["Si", 0.0192, 0.9595, 0.5973], ["Al", 0.2471, 0.3096, 0.7893], ["N", 0.0352, 0.8543, 0.5655], ["Al", 0.6149, 0.4777, 0.7934], ["Al", 0.7794, 0.023, 0.7417], ["N", 0.7497, 0.0425, 0.6812], ["N", 0.1258, 0.2475, 0.8845], ["N", 0.0414, 0.2927, 0.6099], ["Al", 0.2902, 0.7243, 0.7252], ["Al", 0.3703, 0.7062, 0.5109], ["N", 0.6881, 0.7538, 0.4845], ["O", 0.1323, 0.6521, 0.5507], ["N", 0.6524, 0.7584, 0.5613], ["N", 0.117, 0.662, 0.9688], ["O", 0.0126, 0.7626, 0.4959], ["Al", 0.1639, 0.5947, 0.6581], ["N", 0.3245, 0.5582, 0.5307], ["N", 0.9069, 0.744, 0.7668], ["N", 0.9189, 0.4774, 0.5796], ["N", 0.3888, 0.0358, 0.5014], ["N", 0.993, 0.9858, 0.4988], ["Si", 0.361, 0.89, 0.797], ["Si", 0.1911, 0.9324, 0.7357], ["N", 0.8861, 0.5246, 0.8266], ["Al", 0.8166, 0.0743, 0.8255], ["O", 0.5059, 0.49, 0.7579], ["N", 0.9948, 0.2299, 0.5098], ["O", 0.2755, 0.7995, 0.8222], ["Al", 0.0151, 0.641, 0.7511], ["Al", 0.7814, 0.6216, 0.8407], ["O", 0.6663, 0.1663, 0.9878], ["N", 0.3481, 0.0292, 0.8036], ["Al", 0.5126, 0.8287, 0.8687], ["Al", 0.2965, 0.1808, 0.7105], ["N", 0.2872, 0.5208, 0.6682], ["Al", 0.4408, 0.3517, 0.7539], ["N", 0.102, 0.9117, 0.773], ["Si", 0.5951, 0.5026, 0.5997], ["N", 0.9774, 0.0848, 0.5813], ["O", 0.7661, 0.5823, 0.5391], ["Al", 0.6351, 0.6509, 0.519], ["N", 0.6224, 0.2083, 0.5532], ["Al", 0.0739, 0.1645, 0.7129], ["Si", 0.1269, 0.699, 0.5032], ["O", 0.7435, 0.2934, 0.8388], ["O", 0.6748, 0.6049, 0.6166], ["N", 0.7531, 0.6509, 0.8931], ["Al", 0.3248, 0.6897, 0.8593], ["N", 0.7382, 0.4124, 0.7734], ["N", 0.3141, 0.865, 0.7478], ["N", 0.8965, 0.6996, 0.6075], ["O", 0.4122, 0.1199, 0.6895], ["N", 0.7723, 0.0337, 0.9468], ["Si", 0.0821, 0.3764, 0.8885], ["N", 0.4199, 0.2297, 0.5414], ["N", 0.7514, 0.7903, 0.6683], ["N", 0.8767, 0.9582, 0.7978], ["N", 0.1313, 0.5673, 0.4861], ["N", 0.417, 0.024, 0.5818], ["O", 0.7546, 0.1324, 0.7785], ["Si", 0.4563, 0.5153, 0.5248], ["Si", 0.894, 0.8199, 0.8071], ["N", 0.5137, 0.0463, 0.9207], ["Al", 0.4707, 0.0047, 0.6334], ["O", 0.0299, 0.6487, 0.8883], ["N", 0.1145, 0.8212, 0.9079], ["Si", 0.0458, 0.4245, 0.5919], ["Al", 0.2776, 0.4071, 0.702], ["Si", 0.0843, 0.769, 0.6844], ["N", 0.4344, 0.8148, 0.5396], ["O", 0.9437, 0.5178, 0.7474], ["N", 0.54, 0.5665, 0.5599], ["Al", 0.7023, 0.1561, 0.6481], ["N", 0.9402, 0.3346, 0.797], ["N", 0.7103, 0.0856, 0.863], ["O", 0.5538, 0.2529, 0.7754], ["N", 0.2442, 0.7606, 0.4879], ["Si", 0.4559, 0.9528, 0.5372], ["N", 0.4306, 0.349, 0.699], ["Al", 0.4987, 0.1614, 0.5811], ["Si", 0.2734, 0.5039, 0.9208], ["O", 0.9987, 0.8981, 0.9708], ["N", 0.9386, 0.3552, 0.8939], ["Si", 0.8481, 0.4736, 0.538], ["Si", 0.3225, 0.1562, 0.5175], ["Al", 0.2612, 0.0721, 0.5928], ["Si", 0.5585, 0.5601, 0.8595], ["N", 0.2757, 0.4246, 0.7584], ["N", 0.2536, 0.6326, 0.902], ["N", 0.7904, 0.473, 0.9469], ["N", 0.8736, 0.262, 0.9677], ["Si", 0.8824, 0.7914, 0.6462], ["N", 0.1379, 0.4107, 0.5518], ["O", 0.3565, 0.6297, 0.7558], ["N", 0.7399, 0.2602, 0.9154], ["Al", 0.2484, 0.5594, 0.7823], ["O", 0.155, 0.4395, 0.9217], ["N", 0.4703, 0.2766, 0.9437]]}, "structure_after_r2scan": {"lattice_angstrom": [[12.272, 0.0, 0.0], [0.0, 12.272, 0.0], [0.0, 0.0, 34.575]], "sites_fractional": [["Ga", 0.9961, 0.9815, 0.4475], ["Ga", 0.2404, 0.2463, 0.437], ["Ga", 0.0104, 0.4936, 0.457], ["Ga", 0.2494, 0.7426, 0.4361], ["Ga", 0.4846, 0.0344, 0.4573], ["Ga", 0.702, 0.2173, 0.4466], ["Ga", 0.508, 0.4779, 0.4526], ["Ga", 0.7319, 0.7451, 0.4376], ["Sb", 0.1114, 0.3777, 0.4006], ["Sb", 0.3786, 0.1292, 0.3982], ["Sb", 0.1237, 0.8771, 0.398], ["Sb", 0.3801, 0.6082, 0.3994], ["Sb", 0.6319, 0.3781, 0.4015], ["Sb", 0.8683, 0.1188, 0.4065], ["Sb", 0.6085, 0.8909, 0.404], ["Sb", 0.8855, 0.6238, 0.4054], ["Ga", 0.9931, 0.2457, 0.3569], ["Ga", 0.2527, 0.0026, 0.3544], ["Ga", 0.9963, 0.7465, 0.3553], ["Ga", 0.2449, 0.4977, 0.3551], ["Ga", 0.504, 0.2547, 0.3549], ["Ga", 0.7432, 0.9971, 0.3569], ["Ga", 0.4981, 0.7503, 0.3571], ["Ga", 0.7609, 0.5074, 0.3566], ["Sb", 0.125, 0.125, 0.3106], ["Sb", 0.375, 0.375, 0.3106], ["Sb", 0.125, 0.625, 0.3106], ["Sb", 0.375, 0.875, 0.3106], ["Sb", 0.625, 0.125, 0.3106], ["Sb", 0.875, 0.375, 0.3106], ["Sb", 0.625, 0.625, 0.3106], ["Sb", 0.875, 0.875, 0.3106], ["Ga", 0.0, 0.0, 0.2662], ["Ga", 0.25, 0.25, 0.2662], ["Ga", 0.0, 0.5, 0.2662], ["Ga", 0.25, 0.75, 0.2662], ["Ga", 0.5, 0.0, 0.2662], ["Ga", 0.75, 0.25, 0.2662], ["Ga", 0.5, 0.5, 0.2662], ["Ga", 0.75, 0.75, 0.2662], ["Sb", 0.125, 0.375, 0.2218], ["Sb", 0.375, 0.125, 0.2218], ["Sb", 0.125, 0.875, 0.2218], ["Sb", 0.375, 0.625, 0.2218], ["Sb", 0.625, 0.375, 0.2218], ["Sb", 0.875, 0.125, 0.2218], ["Sb", 0.625, 0.875, 0.2218], ["Sb", 0.875, 0.625, 0.2218], ["Ga", 0.0, 0.25, 0.1775], ["Ga", 0.25, 0.0, 0.1775], ["Ga", 0.0, 0.75, 0.1775], ["Ga", 0.25, 0.5, 0.1775], ["Ga", 0.5, 0.25, 0.1775], ["Ga", 0.75, 0.0, 0.1775], ["Ga", 0.5, 0.75, 0.1775], ["Ga", 0.75, 0.5, 0.1775], ["Sb", 0.125, 0.125, 0.1331], ["Sb", 0.375, 0.375, 0.1331], ["Sb", 0.125, 0.625, 0.1331], ["Sb", 0.375, 0.875, 0.1331], ["Sb", 0.625, 0.125, 0.1331], ["Sb", 0.875, 0.375, 0.1331], ["Sb", 0.625, 0.625, 0.1331], ["Sb", 0.875, 0.875, 0.1331], ["Ga", 0.0115, 0.9883, 0.0908], ["Ga", 0.251, 0.2504, 0.0847], ["Ga", 0.9985, 0.5003, 0.0867], ["Ga", 0.2624, 0.7463, 0.0886], ["Ga", 0.4958, 0.9996, 0.0869], ["Ga", 0.7504, 0.2481, 0.088], ["Ga", 0.5047, 0.4935, 0.0873], ["Ga", 0.7561, 0.7454, 0.0867], ["Sb", 0.1175, 0.3777, 0.0381], ["Sb", 0.3891, 0.1317, 0.0387], ["Sb", 0.1411, 0.8732, 0.0458], ["Sb", 0.3725, 0.6115, 0.0412], ["Sb", 0.6282, 0.372, 0.0403], ["Sb", 0.8692, 0.0981, 0.0504], ["Sb", 0.6176, 0.8595, 0.0404], ["Sb", 0.8876, 0.634, 0.0392], ["Ga", 0.9628, 0.2458, 0.0089], ["Ga", 0.2674, 0.9946, 0.9989], ["Ga", 0.0335, 0.7536, 0.9945], ["Ga", 0.204, 0.5448, 0.9941], ["Ga", 0.5266, 0.2386, 0.9884], ["Ga", 0.7226, 0.0053, 0.0008], ["Ga", 0.55, 0.6814, 0.9993], ["Ga", 0.7603, 0.5, 0.9984], ["N", 0.2542, 0.9669, 0.9483], ["O", 0.3067, 0.2983, 0.8317], ["Al", 0.1332, 0.2049, 0.6422], ["O", 0.9375, 0.1253, 0.839], ["O", 0.6555, 0.6085, 0.97], ["Al", 0.5097, 0.3598, 0.8992], ["Al", 0.4603, 0.0978, 0.7743], ["Al", 0.0468, 0.6911, 0.5907], ["N", 0.1772, 0.2457, 0.6926], ["Al", 0.8463, 0.7844, 0.7222], ["N", 0.1404, 0.6401, 0.711], ["Al", 0.7328, 0.2588, 0.5745], ["Si", 0.6576, 0.0778, 0.5194], ["Al", 0.8767, 0.3486, 0.8428], ["O", 0.6141, 0.2755, 0.673], ["Si", 0.9592, 0.8373, 0.5215], ["N", 0.5698, 0.5261, 0.693], ["N", 0.471, 0.6595, 0.8554], ["Al", 0.6974, 0.5917, 0.6672], ["N", 0.0005, 0.7745, 0.8344], ["O", 0.3002, 0.5384, 0.8259], ["O", 0.362, 0.4195, 0.8934], ["Al", 0.5049, 0.6999, 0.5752], ["N", 0.3408, 0.1878, 0.759], ["Si", 0.9767, 0.9642, 0.7621], ["N", 0.5111, 0.4253, 0.8368], ["N", 0.8742, 0.8231, 0.9016], ["N", 0.9976, 0.1121, 0.6614], ["O", 0.7854, 0.7517, 0.8344], ["O", 0.2507, 0.1421, 0.6251], ["N", 0.9288, 0.8884, 0.6336], ["N", 0.1095, 0.6119, 0.7923], ["N", 0.5915, 0.1508, 0.4786], ["Si", 0.4721, 0.157, 0.9074], ["N", 0.5942, 0.9546, 0.5259], ["Al", 0.3673, 0.4217, 0.8419], ["Si", 0.2474, 0.0816, 0.7782], ["N", 0.5011, 0.3756, 0.4983], ["N", 0.64, 0.5812, 0.8201], ["Al", 0.6469, 0.9836, 0.9034], ["Al", 0.007, 0.1413, 0.8845], ["Al", 0.4236, 0.9475, 0.7029], ["N", 0.3486, 0.8913, 0.6556], ["N", 0.4935, 0.8288, 0.8065], ["Al", 0.1117, 0.9332, 0.9339], ["Si", 0.5252, 0.2464, 0.515], ["Al", 0.9296, 0.0696, 0.5284], ["N", 0.2378, 0.2122, 0.4871], ["Al", 0.1215, 0.7655, 0.8032], ["Al", 0.6881, 0.8297, 0.5237], ["O", 0.4132, 0.6801, 0.6967], ["N", 0.5444, 0.2253, 0.873], ["Al", 0.7567, 0.651, 0.5807], ["N", 0.7917, 0.3117, 0.5288], ["Al", 0.4431, 0.7693, 0.6568], ["N", 0.0096, 0.0283, 0.9154], ["Al", 0.1353, 0.2379, 0.5279], ["N", 0.5443, 0.8849, 0.6677], ["Si", 0.8386, 0.3361, 0.9293], ["Al", 0.4882, 0.1962, 0.6692], ["Si", 0.8696, 0.4248, 0.7776], ["O", 0.8298, 0.8373, 0.5284], ["Al", 0.9039, 0.991, 0.672], ["O", 0.815, 0.516, 0.665], ["O", 0.6708, 0.3776, 0.5879], ["N", 0.6996, 0.8638, 0.7345], ["Si", 0.6768, 0.8835, 0.6836], ["Si", 0.4816, 0.5827, 0.7294], ["Si", 0.183, 0.4981, 0.5303], ["O", 0.5481, 0.6756, 0.7545], ["Al", 0.2078, 0.8548, 0.6438], ["N", 0.9048, 0.931, 0.7209], ["O", 0.3857, 0.8602, 0.8843], ["N", 0.1348, 0.7148, 0.6357], ["N", 0.2039, 0.045, 0.7311], ["O", 0.3099, 0.4891, 0.963], ["N", 0.5878, 0.4899, 0.9038], ["Al", 0.0086, 0.1857, 0.7974], ["N", 0.9924, 0.1018, 0.7546], ["N", 0.1391, 0.862, 0.6908], ["O", 0.7873, 0.0757, 0.515], ["N", 0.4959, 0.4291, 0.629], ["Si", 0.9065, 0.2942, 0.5035], ["Si", 0.7556, 0.7702, 0.8844], ["N", 0.5081, 0.9896, 0.7438], ["Al", 0.0273, 0.5555, 0.8364], ["Al", 0.5724, 0.869, 0.7614], ["O", 0.0932, 0.4352, 0.8501], ["Al", 0.3982, 0.5412, 0.6395], ["N", 0.1649, 0.1624, 0.8062], ["Si", 0.6789, 0.1964, 0.8715], ["O", 0.2144, 0.1079, 0.5466], ["Si", 0.5376, 0.3948, 0.6747], ["N", 0.4357, 0.6714, 0.6194], ["Si", 0.9933, 0.7705, 0.8826], ["Si", 0.9402, 0.1583, 0.6149], ["Al", 0.9011, 0.9425, 0.9333], ["Al", 0.3693, 0.9762, 0.9122], ["Si", 0.6955, 0.5488, 0.9256], ["Si", 0.7624, 0.1613, 0.9536], ["Al", 0.534, 0.6814, 0.805], ["Al", 0.2435, 0.1888, 0.8581], ["N", 0.9144, 0.4267, 0.4911], ["N", 0.5443, 0.1112, 0.6289], ["N", 0.0568, 0.4967, 0.6249], ["N", 0.8012, 0.1836, 0.6141], ["N", 0.9447, 0.7175, 0.6861], ["N", 0.4877, 0.59, 0.4896], ["Al", 0.9062, 0.5229, 0.627], ["N", 0.6383, 0.8394, 0.8895], ["Si", 0.1357, 0.6717, 0.9185], ["O", 0.152, 0.9451, 0.6079], ["Al", 0.6977, 0.2451, 0.7844], ["O", 0.3447, 0.119, 0.8881], ["Si", 0.0113, 0.9297, 0.5959], ["Al", 0.242, 0.2836, 0.7863], ["N", 0.0265, 0.8245, 0.564], ["Al", 0.608, 0.4522, 0.7932], ["Al", 0.7734, 0.0006, 0.7391], ["N", 0.7427, 0.0177, 0.6792], ["N", 0.1237, 0.2296, 0.8833], ["N", 0.0343, 0.2631, 0.6076], ["Al", 0.2856, 0.697, 0.7228], ["Al", 0.3631, 0.6791, 0.5102], ["N", 0.6735, 0.7283, 0.4834], ["O", 0.1243, 0.6239, 0.5499], ["N", 0.6466, 0.7316, 0.5608], ["N", 0.1177, 0.6485, 0.9677], ["O", 0.0059, 0.7341, 0.4943], ["Al", 0.1566, 0.5649, 0.6559], ["N", 0.3178, 0.5311, 0.5312], ["N", 0.8998, 0.7192, 0.7658], ["N", 0.9098, 0.4455, 0.5774], ["N", 0.3838, 0.0056, 0.4986], ["N", 0.9867, 0.958, 0.4982], ["Si", 0.3555, 0.865, 0.7945], ["Si", 0.1849, 0.9055, 0.7336], ["N", 0.8796, 0.5022, 0.8254], ["Al", 0.8142, 0.0513, 0.8242], ["O", 0.4978, 0.4589, 0.7578], ["N", 0.9966, 0.1982, 0.5099], ["O", 0.2705, 0.7741, 0.8199], ["Al", 0.007, 0.6165, 0.7492], ["Al", 0.7756, 0.6007, 0.8395], ["O", 0.6641, 0.1525, 0.9877], ["N", 0.3413, 0.0036, 0.8012], ["Al", 0.506, 0.8103, 0.8662], ["Al", 0.2881, 0.1522, 0.7079], ["N", 0.2806, 0.4912, 0.6652], ["Al", 0.4372, 0.3215, 0.751], ["N", 0.0962, 0.8874, 0.7712], ["Si", 0.591, 0.4747, 0.5975], ["N", 0.9682, 0.0547, 0.5802], ["O", 0.7592, 0.5562, 0.5366], ["Al", 0.6264, 0.6248, 0.5181], ["N", 0.6158, 0.1824, 0.5505], ["Al", 0.0665, 0.1373, 0.7107], ["Si", 0.1213, 0.6734, 0.5027], ["O", 0.7425, 0.2695, 0.8376], ["O", 0.6698, 0.5758, 0.6154], ["N", 0.7492, 0.6333, 0.8921], ["Al", 0.3181, 0.6617, 0.855], ["N", 0.7312, 0.3877, 0.7726], ["N", 0.3085, 0.8387, 0.7456], ["N", 0.8898, 0.6698, 0.6066], ["O", 0.4016, 0.0911, 0.6862], ["N", 0.7704, 0.0174, 0.9474], ["Si", 0.0785, 0.3578, 0.8877], ["N", 0.4138, 0.1996, 0.5387], ["N", 0.7455, 0.7622, 0.6682], ["N", 0.8732, 0.9348, 0.7968], ["N", 0.1287, 0.5425, 0.4855], ["N", 0.4089, 0.9956, 0.5796], ["O", 0.7492, 0.108, 0.777], ["Si", 0.4489, 0.4889, 0.5241], ["Si", 0.8892, 0.797, 0.8057], ["N", 0.5113, 0.0305, 0.9215], ["Al", 0.4639, 0.9744, 0.6311], ["O", 0.0254, 0.6306, 0.888], ["N", 0.1097, 0.8039, 0.9068], ["Si", 0.0385, 0.3948, 0.5901], ["Al", 0.2694, 0.3781, 0.6994], ["Si", 0.0786, 0.7397, 0.683], ["N", 0.4297, 0.7871, 0.5385], ["O", 0.9356, 0.4934, 0.7456], ["N", 0.5353, 0.5397, 0.5584], ["Al", 0.6938, 0.1349, 0.6468], ["N", 0.9373, 0.3135, 0.7958], ["N", 0.7115, 0.0632, 0.8632], ["O", 0.5469, 0.2274, 0.7741], ["N", 0.2374, 0.738, 0.4886], ["Si", 0.4502, 0.9246, 0.5355], ["N", 0.4256, 0.3199, 0.6964], ["Al", 0.4923, 0.1311, 0.5784], ["Si", 0.2688, 0.4843, 0.9189], ["O", 0.996, 0.8832, 0.9695], ["N", 0.9351, 0.335, 0.8931], ["Si", 0.8391, 0.4485, 0.5357], ["Si", 0.3176, 0.1257, 0.5145], ["Al", 0.254, 0.0414, 0.5907], ["Si", 0.5538, 0.5425, 0.8592], ["N", 0.2643, 0.398, 0.7551], ["N", 0.2489, 0.6128, 0.8996], ["N", 0.7866, 0.4578, 0.9465], ["N", 0.8686, 0.2498, 0.9683], ["Si", 0.8762, 0.7617, 0.6456], ["N", 0.1318, 0.3821, 0.5504], ["O", 0.3496, 0.6001, 0.7533], ["N", 0.7386, 0.2415, 0.9146], ["Al", 0.2393, 0.5324, 0.7791], ["O", 0.1497, 0.421, 0.9216], ["N", 0.4708, 0.2636, 0.9406]]}, "definitions": "The barrier for holes is the channel's valence edge less the insulator's, and that for electrons is the insulator's conduction edge less the channel's. By our own rule, the glass's valence edge passes over one filled level for every 20 anions, which in oxides usually puts it 0.2 to 0.7 eV under the highest, and with nitrogen can put it further. Its conduction edge passes over up to as many empty levels that are spread over fewer than ten atoms.", "run_times": ["r²SCAN and HSE06 on the channel's crystal in our DFT code (8 atoms): 64 s on 16 vCPUs (AMD EPYC).", "melt, quench and vibrations of the glass with PET-MAD, 6 runs (131 atoms): 1,250 to 4,583 s each on 4 vCPUs (AMD EPYC, Intel Xeon).", "r²SCAN relaxation of the glass in our DFT code, 6 runs (131 atoms): 103 to 404 s each on 16 vCPUs (AMD EPYC, Intel Xeon).", "levels of the glass in our DFT code, once with HSE06 and twice with dielectric-dependent PBE0, 6 runs (131 atoms): 139 to 274 s each on 16 vCPUs (AMD EPYC).", "melt and quench of the insulator on the channel with PET-MAD, 10 runs (300 atoms): 1,327 to 4,661 s each on 16 vCPUs (AMD EPYC).", "r²SCAN relaxation of the stack in our DFT code, 10 runs (300 atoms): 220 to 861 s each on 16 vCPUs (AMD EPYC, Intel Xeon)."]}